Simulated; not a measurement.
{"formula": "Bi3FeO7", "space_group": "P2_1", "property": "effective masses", "method": {"name": "r²SCAN+U without spin–orbit coupling or phonons, as the bare bands' conductivity masses, averaged over each edge's carriers at 300 K", "program": "The DFT code and BoltzTraP2 26.3.1", "known_error": "We have no test on magnets, whose masses depend strongly on the functional and the U."}, "notes": ["A carrier's mass is the harmonic mean over directions.", "The distance to the next band is the least at one k-point, among the states within 0.1 eV of the edge.", "Spin–orbit coupling on its heavy atoms can change the masses markedly.", "The moments are held in their order, which a real crystal may have lost at 300 K. Another order, even of nearly the same energy, can halve or double a heavy mass.", "These masses can depend strongly on the U, and with the same U two codes differed by a quarter in one of our tests. Real carriers in such a crystal may hop as small polarons, which are left out.", "Coordinates of k are in the reciprocal axes of the conventional cell.", "The remaining notes are on the crystal's structure and ground state.", "The ground state's two gaps alone don't show whether spin–orbit coupling has inverted the bands.", "In our tests on oxides, the gap in r²SCAN with a U missed measured ones by 0.5 eV on average, and was about as often too wide as too narrow.", "r²SCAN+U can choose the wrong magnetic order, or give one to a crystal that really has none."], "caution": "Some of these results are doubtful; see the notes after them.", "values": {"electron_mass_mₑ": 1.6, "electron_masses_by_direction_mₑ": {"at 7° from the normal to the bc plane": 0.97, "along b": 2.0, "at 7° from c": 2.6}, "electron_density_of_states_mass_mₑ": 2.2, "effective_density_of_conduction_states_at_300_K_per_cm3": 8.5e+19, "conduction_bottom_at": "zone-boundary point k = (0.5, 0.5, 0)", "distance_to_the_next_conduction_band_of_its_spin_eV": 0.38, "hole_mass_mₑ": 1.5, "hole_masses_by_direction_mₑ": {"at 5° from c": 1.1, "along b": 1.1, "at 5° from the normal to the bc plane": 8.1}, "hole_density_of_states_mass_mₑ": 1.9, "effective_density_of_valence_states_at_300_K_per_cm3": 6.6e+19, "valence_top_at": "zone-boundary point k = (0.5, 0.5, 0)", "distance_to_the_next_valence_band_of_its_spin_eV": 0.32}, "structure": {"cell": {"a": 6.353, "b": 7.566, "c": 6.684, "beta": 107.32}, "sites": [["Bi", "2a", 0.0104, 0, 0.4937], ["Bi", "2a", 0.4434, 0.7397, 0.4329], ["Bi", "2a", 0.4516, 0.483, 0.9815], ["Fe", "2a", 0.0138, 0.2511, 0.0164], ["O", "2a", 0.053, 0.289, 0.3079], ["O", "2a", 0.0828, 0.6962, 0.3111], ["O", "2a", 0.109, 0.5007, 0.9503], ["O", "2a", 0.3124, 0.82, 0.091], ["O", "2a", 0.3423, 0.2085, 0.0362], ["O", "2a", 0.3482, 0.4967, 0.6494], ["O", "2a", 0.4248, 0.0099, 0.6942]], "relaxed_in": "r²SCAN+U (U = 2.5 eV on Fe)", "starting_structure": "a calculated one from the Alexandria database"}, "ground_state": {"method": "r²SCAN+U", "program": "dft", "energy_above_hull_meV_per_atom": 63, "magnetic_order": "antiferromagnetic"}, "notes_on_the_results": {"notes": ["HSE06 puts the conduction bottom at zone-boundary point k = (0, 0, 0.5), so the electrons' masses may differ from these.", "The gap of these bands, 0.80 eV, is well under HSE06's, 1.45, but HSE06 can overstate the gaps of such compounds, so either may be the nearer.", "The remaining notes are on the crystal's structure and ground state.", "The crystal's relaxation began in space group C222_1 with 22 atoms in the primitive cell, and didn't keep that symmetry."]}, "run_times": {"this_property": ["r²SCAN+U single point with band energies, 5 runs (22 atoms, 128 k-points, spin-polarised): from 1.8 min (bands at 91 k-points) to 4.0 min (bands at 320 k-points) on 16 vCPUs (AMD EPYC), summing to 16 min.", "BoltzTraP2, band interpolation and Boltzmann transport (22 atoms, 8 bands, 609 irreducible k-points): 9 s on 4 vCPUs (AMD EPYC).", "Together these used 4.2 vCPU-hours."]}}